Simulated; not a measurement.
{"property": "how strain changes a point defect's energies", "host": "fcc Pt", "formula": "Pt", "defect": "Ir on a site of Pt", "symbol": "Ir_Pt", "method": "Plane-wave PAW DFT, in a supercell of 108 sites with 6×6×6 k-points, Methfessel–Paxton smearing of 0.2 eV and the defect's own symmetry, at 0 K and without vibrations, dispersion or spin–orbit coupling. It started on that site and was rattled and relaxed, and no other site was searched. PBEsol relaxed the atoms to 0.005 eV/Å without strain, and to 0.01 at each strain of the series. r²SCAN and RPBE each moved the atoms again, without strain. Each method has its own lattice and elastic constants, and its cutoff's middle is 390 eV in PBEsol, 570 eV in r²SCAN and 390 eV in RPBE. Each relaxed cell was searched for lower electronic states of that symmetry. A strained one starts from the unstrained structure and magnetic order, so another form may come lower under strain. Dipoles come from the stress less the perfect supercell's, averaged over the defect's own symmetry.", "known_error": "On about 4×4×4 k-points the main method (PBEsol, or RPBE in Fe, Co and Ni) missed 63 measured volumes of solutes and vacancies in elemental metals by just over 25% of their mean size on average, with every clear sign right, which narrowly fails a mark that was set beforehand. It was worst in iron and for both vacancies that were checked, whose contractions came out about twice the measured ones. No compound was checked. The series' departures from straight lines depend on the k-mesh, and are unsure.", "definitions": "Strain and stress are positive in tension. The conventional cell's a lies along x and its b in the plane of x and y, and tensors are listed as xx, yy, zz, yz, xz and xy. The elastic dipole is minus the formation energy's slope in the strain, with the atoms' chemical potentials fixed. The relaxation volume is that energy's slope in the pressure, where 1 Å³ is 6.24 meV/GPa. It's the crystal's change of volume at a fixed number of sites. An atom's listed neighbours are only its nearest, and may leave out bonds that are over about a tenth longer. Under biaxial strain the crystal is a film on the named plane with a free face, and under uniaxial stress a bar along the named direction with free sides, both by linear elasticity.", "notes": ["r²SCAN has no value for the defect, since the perfect supercell fell into another electronic state."], "host_crystal": {"space_group": "Fm-3m", "a_b_c_Å": {"PBEsol": [3.918, 3.918, 3.918], "r²SCAN": [3.94, 3.94, 3.94], "RPBE": [3.992, 3.992, 3.992]}, "volume_per_atom_Å3": {"PBEsol": 15.03, "r²SCAN": 15.29, "RPBE": 15.91}, "bulk_modulus_GPa": {"PBEsol": 288, "r²SCAN": 272, "RPBE": 231}, "elastic_constants_in_PBEsol_GPa": {"C11": 359, "C12": 253, "C44": 76}}, "structure_in_PBEsol": {"point_group_within_0.04_Å": "m-3m", "in_words": "One Ir has 12 Pt at 2.75 Å, and lies on a site of Pt, which in the perfect crystal has 12 neighbours at a mean 2.77 Å.", "nearest_atoms_Å": ["Ir 0.00 0.00 0.00", "Pt 1.95 1.95 0.00", "Pt 1.95 0.00 1.95", "Pt 1.95 0.00 -1.95", "Pt -1.95 1.95 0.00", "Pt -1.95 -1.95 0.00", "Pt 0.00 -1.95 -1.95", "Pt -1.95 0.00 1.95", "Pt 0.00 1.95 1.95", "Pt 0.00 -1.95 1.95", "Pt 1.95 -1.95 0.00", "Pt -1.95 0.00 -1.95", "Pt 0.00 1.95 -1.95"]}, "Bader_charges_and_volumes_in_PBEsol": "Ir +0.18 e and 14.6 Å³", "elastic_dipole_eV": {"PBEsol": [-1.8, -1.8, -1.8, 0.0, 0.0, 0.0], "RPBE": [-1.9, -1.9, -1.9, 0.0, 0.0, 0.0]}, "relaxation_volume_Å3": {"PBEsol": -1.0, "RPBE": -1.3}, "slopes_of_the_formation_energy": {"meV_per_%_of_biaxial_strain": {"(1 1 1)": {"PBEsol": 14, "RPBE": 14}}, "meV_per_%_of_strain_under_uniaxial_stress": {"[1 0 0]": {"PBEsol": 3, "RPBE": 3}}}, "agreement_of_the_methods": "Each of the defect's volumes and slopes has 2 methods. Of the 2 that aren't close to zero, they agree on every sign, and their range is a median 12% of the largest size.", "series_in_PBEsol": {"hydrostatic_pressure": {"volume_change_%": [-1.5, 0.0, 1.5], "pressure_GPa": [4.5, 0.0, -4.13], "defect": {"change_in_formation_energy_meV": [-27, 0, 27], "mean_distance_from_Ir_to_its_12_nearest_Pt_Å": [2.738, 2.751, 2.764]}}, "biaxial_strain_on_(1 1 1)": {"strain_%": [-2.0, -1.0, 0.0, 1.0, 2.0], "stress_GPa": [-8.05, -3.65, 0.0, 3.17, 6.1], "volume_change_per_unit_strain": 0.78, "defect": {"change_in_formation_energy_meV": [-8, -9, 0, 19, 45], "mean_distance_from_Ir_to_its_12_nearest_Pt_Å": [2.738, 2.745, 2.751, 2.758, 2.765]}}, "uniaxial_stress_along_[1 0 0]": {"strain_%": [-1.0, 0.0, 1.0], "stress_GPa": [-1.44, 0.0, 1.56], "volume_change_per_unit_strain": 0.17, "defect": {"change_in_formation_energy_meV": [-2, 0, 4], "mean_distance_from_Ir_to_its_12_nearest_Pt_Å": [2.75, 2.751, 2.753]}}}, "run_times": ["PBEsol relaxation, in the DFT code (108 atoms): 45 s on 32 vCPUs (AMD EPYC).", "PBEsol relaxation and search for lower states of the perfect supercell, in the DFT code (108 atoms): 134 s on 32 vCPUs (AMD EPYC).", "PBEsol relaxation and search for lower states, in the DFT code (108 atoms): 434 s on 32 vCPUs (Intel Xeon).", "PBEsol relaxations and searches for lower states under strain of the perfect supercell, in the DFT code, 3 runs (108 atoms): 250 to 913 s each on 32 vCPUs (AMD EPYC).", "PBEsol relaxations and searches for lower states under strain, in the DFT code, 3 runs (108 atoms): 508 to 2,481 s each on 32 vCPUs (AMD EPYC, AMD EPYC 9755, Intel Xeon).", "r²SCAN relaxation and search for lower states of the perfect supercell, in the DFT code (108 atoms): 487 s on 32 vCPUs (Intel Xeon).", "r²SCAN relaxation and search for lower states, in the DFT code (108 atoms): 1,976 s on 32 vCPUs (Intel Xeon).", "RPBE relaxation and search for lower states of the perfect supercell, in the DFT code (108 atoms): 155 s on 32 vCPUs (AMD EPYC).", "RPBE relaxation and search for lower states, in the DFT code (108 atoms): 596 s on 32 vCPUs (AMD EPYC 9755)."]}